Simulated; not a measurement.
{"series": "Responses to fields and strains: Fluorite oxides with 1 La on cation sites and 1 Ta on cation sites, in a cell of 32 formula units, stress-free", "what_changes": "the host", "about": "These values are gathered from the members' own records, and the series may have further members that aren't given here. A pair of members is compared in the methods that have both. The methods disagree on it if two put it in opposite orders, each by more than any stated margin, and it's otherwise too close to tell if one is within that margin. Signs are counted likewise. A percentage is null where the mean size is within the margin. Agreement between methods doesn't show that they're right.", "quantities": [{"quantity": "the polar phase's mean static permittivity", "methods_and_checks": ["DFT, for one domain at 0 K, from structures that the learned potential PET-MAD proposed. Each functional has its own relaxations. Against measurements, the static permittivity of stress-free cells in r²SCAN+rVV10 had errors of −31 to +145% (8 values) in HfO2 and its alloys and −11 to +27% (6 values) in ZrO2 and its alloys."], "members": [{"member": "Hf0.5Zr0.5O2", "r²SCAN+rVV10": 23.8, "r²SCAN": 24.7, "PBEsol": 25.2, "LDA": 23.6, "HSE06": 23.7}, {"member": "HfO2", "r²SCAN+rVV10": 21.9, "r²SCAN": 22.7, "PBEsol": 23.2, "LDA": 21.9, "HSE06": 21.8}, {"member": "ZrO2", "r²SCAN+rVV10": 26.0, "r²SCAN": 26.9, "PBEsol": 27.3, "LDA": 25.4, "HSE06": 25.8}], "agreement": {"margin": 0.3, "all methods": {"on_each_member's_sign": {"agree": 3, "disagree": 0}, "on_each_pair's_order": {"agree": 3, "disagree": 0}}, "r²SCAN against r²SCAN+rVV10": {"on_each_member's_sign": {"agree": 3, "disagree": 0}, "on_each_pair's_order": {"agree": 3, "disagree": 0}, "mean_difference": 0.867, "mean_absolute_difference_as_percent_of_the_mean_size": 3.6, "mean_absolute_difference_in_changes_between_members_as_percent_of_their_mean_size": 2.4}, "PBEsol against r²SCAN+rVV10": {"on_each_member's_sign": {"agree": 3, "disagree": 0}, "on_each_pair's_order": {"agree": 3, "disagree": 0}, "mean_difference": 1.33, "mean_absolute_difference_as_percent_of_the_mean_size": 5.6, "mean_absolute_difference_in_changes_between_members_as_percent_of_their_mean_size": 2.4}, "LDA against r²SCAN+rVV10": {"on_each_member's_sign": {"agree": 3, "disagree": 0}, "on_each_pair's_order": {"agree": 3, "disagree": 0}, "mean_difference": -0.267, "mean_absolute_difference_as_percent_of_the_mean_size": 1.1, "mean_absolute_difference_in_changes_between_members_as_percent_of_their_mean_size": 14.6}, "HSE06 against r²SCAN+rVV10": {"on_each_member's_sign": {"agree": 3, "disagree": 0}, "on_each_pair's_order": {"agree": 3, "disagree": 0}, "mean_difference": -0.133, "mean_absolute_difference_as_percent_of_the_mean_size": 0.6, "mean_absolute_difference_in_changes_between_members_as_percent_of_their_mean_size": 2.4}}}, {"quantity": "the polar phase's e33, in C/m²", "methods_and_checks": ["DFT, for one domain at 0 K, from structures that the learned potential PET-MAD proposed. Each functional has its own relaxations. Signs are for an axis along the polarisation, as counted from the fluorite structure. This quantity wasn't checked against measurements in HfO2 or ZrO2."], "members": [{"member": "Hf0.5Zr0.5O2", "r²SCAN+rVV10": -1.66, "r²SCAN": -1.51, "PBEsol": -1.55, "LDA": -1.74, "HSE06": -1.47}, {"member": "HfO2", "r²SCAN+rVV10": -1.51, "r²SCAN": -1.39, "PBEsol": -1.43, "LDA": -1.58, "HSE06": -1.4}, {"member": "ZrO2", "r²SCAN+rVV10": -1.82, "r²SCAN": -1.63, "PBEsol": -1.69, "LDA": -1.93, "HSE06": -1.54}], "agreement": {"margin": 0.015, "all methods": {"on_each_member's_sign": {"agree": 3, "disagree": 0}, "on_each_pair's_order": {"agree": 3, "disagree": 0}}, "r²SCAN against r²SCAN+rVV10": {"on_each_member's_sign": {"agree": 3, "disagree": 0}, "on_each_pair's_order": {"agree": 3, "disagree": 0}, "mean_difference": 0.153, "mean_absolute_difference_as_percent_of_the_mean_size": 9.2, "mean_absolute_difference_in_changes_between_members_as_percent_of_their_mean_size": 22.6}, "PBEsol against r²SCAN+rVV10": {"on_each_member's_sign": {"agree": 3, "disagree": 0}, "on_each_pair's_order": {"agree": 3, "disagree": 0}, "mean_difference": 0.107, "mean_absolute_difference_as_percent_of_the_mean_size": 6.4, "mean_absolute_difference_in_changes_between_members_as_percent_of_their_mean_size": 16.1}, "LDA against r²SCAN+rVV10": {"on_each_member's_sign": {"agree": 3, "disagree": 0}, "on_each_pair's_order": {"agree": 3, "disagree": 0}, "mean_difference": -0.0867, "mean_absolute_difference_as_percent_of_the_mean_size": 5.2, "mean_absolute_difference_in_changes_between_members_as_percent_of_their_mean_size": 12.9}, "HSE06 against r²SCAN+rVV10": {"on_each_member's_sign": {"agree": 3, "disagree": 0}, "on_each_pair's_order": {"agree": 3, "disagree": 0}, "mean_difference": 0.193, "mean_absolute_difference_as_percent_of_the_mean_size": 11.6, "mean_absolute_difference_in_changes_between_members_as_percent_of_their_mean_size": 54.8}}}, {"quantity": "the polar phase's d33 with its plane clamped, in pm/V", "methods_and_checks": ["DFT, for one domain at 0 K, from structures that the learned potential PET-MAD proposed. Each functional has its own relaxations. Signs are for an axis along the polarisation, as counted from the fluorite structure. This quantity wasn't checked against measurements in HfO2 or ZrO2."], "members": [{"member": "Hf0.5Zr0.5O2", "r²SCAN+rVV10": -4.46, "r²SCAN": -4.01, "PBEsol": -4.31, "LDA": -4.71, "HSE06": -3.77}, {"member": "HfO2", "r²SCAN+rVV10": -3.89, "r²SCAN": -3.54, "PBEsol": -3.84, "LDA": -4.1, "HSE06": -3.52}, {"member": "ZrO2", "r²SCAN+rVV10": -5.08, "r²SCAN": -4.46, "PBEsol": -4.83, "LDA": -5.4, "HSE06": -4.02}], "agreement": {"margin": 0.05, "all methods": {"on_each_member's_sign": {"agree": 3, "disagree": 0}, "on_each_pair's_order": {"agree": 3, "disagree": 0}}, "r²SCAN against r²SCAN+rVV10": {"on_each_member's_sign": {"agree": 3, "disagree": 0}, "on_each_pair's_order": {"agree": 3, "disagree": 0}, "mean_difference": 0.473, "mean_absolute_difference_as_percent_of_the_mean_size": 10.6, "mean_absolute_difference_in_changes_between_members_as_percent_of_their_mean_size": 22.7}, "PBEsol against r²SCAN+rVV10": {"on_each_member's_sign": {"agree": 3, "disagree": 0}, "on_each_pair's_order": {"agree": 3, "disagree": 0}, "mean_difference": 0.15, "mean_absolute_difference_as_percent_of_the_mean_size": 3.4, "mean_absolute_difference_in_changes_between_members_as_percent_of_their_mean_size": 16.8}, "LDA against r²SCAN+rVV10": {"on_each_member's_sign": {"agree": 3, "disagree": 0}, "on_each_pair's_order": {"agree": 3, "disagree": 0}, "mean_difference": -0.26, "mean_absolute_difference_as_percent_of_the_mean_size": 5.8, "mean_absolute_difference_in_changes_between_members_as_percent_of_their_mean_size": 9.2}, "HSE06 against r²SCAN+rVV10": {"on_each_member's_sign": {"agree": 3, "disagree": 0}, "on_each_pair's_order": {"agree": 3, "disagree": 0}, "mean_difference": 0.707, "mean_absolute_difference_as_percent_of_the_mean_size": 15.8, "mean_absolute_difference_in_changes_between_members_as_percent_of_their_mean_size": 58.0}}}, {"quantity": "the tetragonal phase's mean static permittivity", "methods_and_checks": ["DFT, for one domain at 0 K, from structures that the learned potential PET-MAD proposed. Each functional has its own relaxations. Against measurements, the static permittivity of stress-free cells in r²SCAN+rVV10 had errors of −31 to +145% (8 values) in HfO2 and its alloys and −11 to +27% (6 values) in ZrO2 and its alloys."], "members": [{"member": "Hf0.5Zr0.5O2", "note": "In r²SCAN the tetragonal cell has distorted with the cell's own period, and only 40% of the Hf and Zr that could have eight bonds keep them. That can halve its permittivity. The other methods are in a less distorted form.", "r²SCAN+rVV10": 65.8, "r²SCAN": 35.7, "PBEsol": 70.3, "LDA": 56.1, "HSE06": 62.9}, {"member": "HfO2", "note": "In every method the tetragonal cell has distorted with the cell's own period, and only 43 to 53% of the Hf and Zr that could have eight bonds keep them. That can halve its permittivity.", "r²SCAN+rVV10": 44.6, "r²SCAN": 60.9, "PBEsol": 48.9, "LDA": 32.9, "HSE06": 48.5}, {"member": "ZrO2", "r²SCAN+rVV10": 56.6, "r²SCAN": 64.1, "PBEsol": 61.9, "LDA": 43.5, "HSE06": 60.7}], "agreement": {"margin": 0.4, "all methods": {"on_each_member's_sign": {"agree": 3, "disagree": 0}, "on_each_pair's_order": {"agree": 1, "disagree": 2}}, "r²SCAN against r²SCAN+rVV10": {"on_each_member's_sign": {"agree": 3, "disagree": 0}, "on_each_pair's_order": {"agree": 1, "disagree": 2}, "mean_difference": -2.1, "mean_absolute_difference_as_percent_of_the_mean_size": 32.3, "mean_absolute_difference_in_changes_between_members_as_percent_of_their_mean_size": 218.9}, "PBEsol against r²SCAN+rVV10": {"on_each_member's_sign": {"agree": 3, "disagree": 0}, "on_each_pair's_order": {"agree": 3, "disagree": 0}, "mean_difference": 4.7, "mean_absolute_difference_as_percent_of_the_mean_size": 8.4, "mean_absolute_difference_in_changes_between_members_as_percent_of_their_mean_size": 4.7}, "LDA against r²SCAN+rVV10": {"on_each_member's_sign": {"agree": 3, "disagree": 0}, "on_each_pair's_order": {"agree": 3, "disagree": 0}, "mean_difference": -11.5, "mean_absolute_difference_as_percent_of_the_mean_size": 20.7, "mean_absolute_difference_in_changes_between_members_as_percent_of_their_mean_size": 16.0}, "HSE06 against r²SCAN+rVV10": {"on_each_member's_sign": {"agree": 3, "disagree": 0}, "on_each_pair's_order": {"agree": 3, "disagree": 0}, "mean_difference": 1.7, "mean_absolute_difference_as_percent_of_the_mean_size": 6.5, "mean_absolute_difference_in_changes_between_members_as_percent_of_their_mean_size": 33.0}}}, {"quantity": "the monoclinic phase's mean static permittivity", "methods_and_checks": ["DFT, for one domain at 0 K, from structures that the learned potential PET-MAD proposed. Each functional has its own relaxations. Against measurements, the static permittivity of stress-free cells in r²SCAN+rVV10 had errors of −31 to +145% (8 values) in HfO2 and its alloys and −11 to +27% (6 values) in ZrO2 and its alloys."], "members": [{"member": "Hf0.5Zr0.5O2", "r²SCAN+rVV10": 19.2, "r²SCAN": 19.6, "PBEsol": 20.1, "LDA": 19.1, "HSE06": 18.9}, {"member": "HfO2", "r²SCAN+rVV10": 18.0, "r²SCAN": 18.4, "PBEsol": 18.9, "LDA": 18.1, "HSE06": 17.7}, {"member": "ZrO2", "r²SCAN+rVV10": 20.5, "r²SCAN": 20.9, "PBEsol": 21.3, "LDA": 20.1, "HSE06": 20.0}], "agreement": {"margin": 0.2, "all methods": {"on_each_member's_sign": {"agree": 3, "disagree": 0}, "on_each_pair's_order": {"agree": 3, "disagree": 0}}, "r²SCAN against r²SCAN+rVV10": {"on_each_member's_sign": {"agree": 3, "disagree": 0}, "on_each_pair's_order": {"agree": 3, "disagree": 0}, "mean_difference": 0.4, "mean_absolute_difference_as_percent_of_the_mean_size": 2.1, "mean_absolute_difference_in_changes_between_members_as_percent_of_their_mean_size": 0.0}, "PBEsol against r²SCAN+rVV10": {"on_each_member's_sign": {"agree": 3, "disagree": 0}, "on_each_pair's_order": {"agree": 3, "disagree": 0}, "mean_difference": 0.867, "mean_absolute_difference_as_percent_of_the_mean_size": 4.5, "mean_absolute_difference_in_changes_between_members_as_percent_of_their_mean_size": 4.0}, "LDA against r²SCAN+rVV10": {"on_each_member's_sign": {"agree": 3, "disagree": 0}, "on_each_pair's_order": {"agree": 3, "disagree": 0}, "mean_difference": -0.133, "mean_absolute_difference_as_percent_of_the_mean_size": 1.0, "mean_absolute_difference_in_changes_between_members_as_percent_of_their_mean_size": 20.0}, "HSE06 against r²SCAN+rVV10": {"on_each_member's_sign": {"agree": 3, "disagree": 0}, "on_each_pair's_order": {"agree": 3, "disagree": 0}, "mean_difference": -0.367, "mean_absolute_difference_as_percent_of_the_mean_size": 1.9, "mean_absolute_difference_in_changes_between_members_as_percent_of_their_mean_size": 8.0}}}]}